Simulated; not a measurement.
{"formula": "DyMn6Sn6", "space_group": "P6/mmm", "property": "orbital make-up of the electronic states", "method": {"name": "r²SCAN, with Löwdin's projections of the states", "program": "our DFT code", "known_error": "In our tests on 61 crystals, our DFT code and VASP agreed within 0.05 eV on a centre and 1 point on a share nine times in ten, but another choice of orbitals often changes a share by 10 to 60% of itself, and typically moves a centre by 0.1 eV, or by 0.3 for an early metal's d and 0.7 for a metal's p."}, "notes": ["Our DFT code projects the states on free atoms' orbitals, made orthogonal by Löwdin's method, and our own script averages over energy, so counts and shares are approximate.", "A shell's centre is the mean energy of the middle 80% of its filled states, over all its element's atoms, and its marks are the means around their 10% and 90% points. Its count includes its share of the bonds, so a formally empty shell has one too.", "Energies are from the Fermi level, and states are counted down to −12 eV, or −17 for Dy 5d, Sn 5s and Sn 5p. A shell may have gaps between its marks, so its centre is a mean and needn't be a level. Weight in a distant band can pull a mark far out, and the centre too.", "Densities of states are of both spins, and are converged to about 5%, except beside narrow peaks and in dips. Those at the Fermi level are averaged over about 0.1 eV, so beside a steep edge they take in its tail.", "The rest of the states lies in shells that aren't named, such as most elements' outer s, or in no orbital, as between the atoms. Most metals' empty p shells aren't projected on, so their neighbours' counts and shares take in part of that weight.", "The d shell of Dy is wide enough to take in part of the neighbours' states, so its weight in the filled states and at the Fermi level can be too high.", "These states are calculated without spin–orbit coupling, which would split Sn 5p.", "The remaining notes are on the crystal's structure and ground state.", "Dy is calculated as trivalent, with its 4f electrons held in the core, so their moment and levels are left out. Its PAW file is pslibrary's, regenerated with an added f projector that was set by agreement with VASP.", "The ground state's values with spin–orbit coupling are our DFT code's without it, plus the changes that VASP finds in r²SCAN, since our DFT code can't add it with our PAW files that hold 4f electrons in the core.", "r²SCAN can give a metal moments that are too large, or that the real one lacks, and can choose the wrong order.", "r²SCAN's large moments on Mn made several metals' volumes over 5% too large in our tests."], "caution": "The crystal's structure or ground state is in some doubt; see the notes after the results.", "values": {"filled_shells": {"Dy 5d": {"electrons_per_atom": 2.4, "centre_eV": -2.56, "lower_mark_eV": -7.4, "upper_mark_eV": -0.4}, "Mn 3d": {"electrons_per_atom": 5.7, "centre_eV": -2.79, "lower_mark_eV": -4.2, "upper_mark_eV": -0.8}, "Sn 5s": {"electrons_per_atom": 1.5, "centre_eV": -7.7, "lower_mark_eV": -10.1, "upper_mark_eV": -3.0}, "Sn 5p": {"electrons_per_atom": 3.0, "centre_eV": -3.24, "lower_mark_eV": -7.0, "upper_mark_eV": -0.8}}, "states_at_the_fermi_level_per_eV_per_atom": 0.53, "mean_states_per_eV_per_atom_in_ranges_from_the_fermi_level": {"−1.5 to 0 eV": 0.6, "−0.3 to 0 eV": 0.7, "0 to 0.3 eV": 0.58, "0 to 1.5 eV": 0.61}, "shares_at_the_fermi_level_percent": {"Mn 3d": 59, "Sn 5p": 23, "Dy 5d": 8, "Sn 5s": 2, "the rest": 8}, "states_at_the_fermi_level_per_eV_per_atom_of_its_element": {"Dy 5d": 0.57, "Mn 3d": 0.67, "Sn 5s": 0.024, "Sn 5p": 0.26}}, "structure": {"cell": {"a": 5.649, "c": 9.076}, "sites": [["Dy", "1a", 0, 0, 0], ["Mn", "6i", 0.5, 0, 0.247], ["Sn", "2c", "1/3", "2/3", 0], ["Sn", "2d", "1/3", "2/3", 0.5], ["Sn", "2e", 0, 0, 0.3385]], "relaxed_in": "r²SCAN", "starting_structure": "a calculated one from the Materials Project"}, "ground_state": {"method": "r²SCAN", "program": "our DFT code", "energy_above_hull_meV_per_atom": 4, "magnetic_order_without_4f_moments": "antiferromagnetic", "kind_of_order_is_decided_in_this_method": false}, "notes_on_the_results": {"notes": ["Within 1.5 eV of the Fermi level the density of states, per eV and atom and averaged over about 0.1 eV, is highest (0.80) at the upper end of that range. Within 1.5 eV of the Fermi level it is lowest (0.48) at +0.70 eV.", "The remaining notes are on the crystal's structure and ground state.", "The magnetic order is undecided, since the lowest states are too close to rank with confidence.", "In its magnetic order, a distortion strains the crystal by up to 0.5% and shifts atoms by up to 0.03 Å, which is averaged out in the structure that is given."]}, "run_times": {"this_property": ["Our DFT code, r²SCAN single point with density of states (26 atoms, 196 k-points, 1,152-point k-mesh for the density of states, spin-polarised): 9.6 min on 16 vCPUs (AMD EPYC)."]}}